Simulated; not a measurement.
{"formula": "Sr10Si6F", "space_group": "I-42m", "property": "relaxed structure and formation energy", "method": {"name": "r²SCAN", "program": "dft", "known_error": "On alloys and other crystals with few anions or none in our tests, it missed measured formation enthalpies by 0.05 eV per atom and volumes by 1.5% on average. Its competing phases and elements may have used any of our builds. Put on one zero, their energies agreed within 0.13 meV per atom in nine of ten, but about one magnetic run in fifty ended in another state."}, "notes": ["A learned potential took the relaxation's first steps, and DFT finished it. No distortion of lower symmetry was looked for, except any that an order of spins or orbitals brings, so the crystal may be unstable against one.", "The hull is built from a list of measured and predicted phases of these elements, in the same method. Most of those were relaxed by a learned potential and then loosely by DFT, which in a few left the potential's cell as it was.", "The states at the Fermi level are averaged over about 0.1 eV.", "A label such as Sr1 counts that element's sites, in the structure's order.", "The formation energy is relative to fcc Sr (ferromagnetic in r²SCAN, unlike the real metal; the moments lower that metal by about 8 meV per Sr atom), diamond Si and F₂ molecules.", "Our list of phases has no other structure of this formula, so none was compared."], "caution": "Some of these results are doubtful; see the notes after them.", "structure": {"cell": {"a": 8.056, "c": 15.779}, "sites": [["Sr", "4d", 0, 0.5, 0.25], ["Sr", "8i", 0.1691, 0.1691, 0.1004], ["Sr", "8i", 0.18, 0.18, 0.3905], ["Si", "4c", 0, 0.5, 0], ["Si", "8i", 0.1065, 0.1065, 0.7488], ["F", "2a", 0, 0, 0]], "relaxed_in": "r²SCAN", "before_relaxation": {"source": "a guess, made by putting other elements into another crystal's structure, and relaxing or resizing it with learned potentials", "space_group": "I-42m", "cell": {"a": 8.113, "c": 15.591}, "sites": [["Sr", "4d", 0, 0.5, 0.25], ["Sr", "8i", 0.1696, 0.1696, 0.1014], ["Sr", "8i", 0.1801, 0.1801, 0.39], ["Si", "4c", 0, 0.5, 0], ["Si", "8i", 0.1049, 0.1049, 0.7492], ["F", "2a", 0, 0, 0]]}}, "values": {"formation_energy_eV_per_atom": -0.817, "energy_above_hull_meV_per_atom": 4, "cohesive_energy_eV_per_atom": 3.57, "band_gap_eV": 0.0, "states_at_fermi_level_per_eV_per_atom": 0.4, "unenhanced_sommerfeld_coefficient_mJ_per_K2_per_mol_of_atoms": 0.95, "density_g_per_cm3": 3.45, "volume_Å3_per_atom": 30.12, "magnetic_order": "ferromagnetic", "kind_of_order_is_decided_in_this_method": false, "net_moment_μB_per_formula_unit": 0.74, "dimensions_of_bonding": 3, "is_polar": false, "nearest_neighbours_Å": {"Si–Si": 2.43, "Sr–F": 2.49, "Sr–Si": 3.24}, "neighbours": {"Sr1": "6 Si (4 at 3.28 and 2 at 3.94 Å) and 8 Sr (4 at 3.70 and 4 at 3.81 Å)", "Sr2": "1 F at 2.49 Å, 5 Si (2 at 3.29, 2 at 3.39 and 1 at 3.47 Å) and 4 Sr (1 at 3.73, 2 at 3.81 and 1 at 3.85 Å)", "Sr3": "5 Si (2 at 3.24, 1 at 3.30 and 2 at 3.43 Å) and 6 Sr at 3.70 to 4.13 Å", "Si1": "10 Sr (4 at 3.39, 4 at 3.43 and 2 at 3.94 Å)", "Si2": "1 Si at 2.43 Å and 8 Sr at 3.24 to 3.47 Å", "F": "4 Sr at 2.49 Å [FSr₄ tetrahedron, angles 101 to 114°]"}, "lowest_mixture_of_other_formulas": [{"formula": "Sr2Si", "space_group": "Pnma", "share_of_atoms": 0.618, "formation_energy_eV_per_atom": -0.463, "structure_is_from": "the Materials Project"}, {"formula": "SrSi", "space_group": "Cmcm", "share_of_atoms": 0.294, "formation_energy_eV_per_atom": -0.547, "structure_is_from": "the Materials Project"}, {"formula": "SrF2", "space_group": "Fm-3m", "share_of_atoms": 0.088, "formation_energy_eV_per_atom": -4.24, "structure_is_from": "the Materials Project"}], "energy_above_that_mixture_meV_per_atom": 4}, "notes_on_the_results": {"notes": ["The relaxed crystal is itself among the listed phases, one built by analogy with a form of Ca₁₀Si₆F.", "The magnetic order is undecided, since a rougher run with opposed spins, which are slight within the atomic spheres, ended near or below parallel spins and wasn't followed up. DFT often gives a metal weak moments that the real one lacks, so this one's may not be real."]}, "run_times": {"relaxation_and_ground_state": ["The learned potential PET-MAD, first guess at the structure, which DFT may not use (17 atoms): 11 s on 4 vCPUs (AMD EPYC).", "r²SCAN single point, 2 runs (17 atoms): 16 s (5×5×5 k-mesh, light settings) and 20 s (16 k-points, spin-polarised) on 4 vCPUs (AMD EPYC).", "r²SCAN single point, 9 runs (spin-polarised): from 14 s (17 atoms, 5×5×5 k-mesh, light settings) to 44 s (34 atoms, 64 k-points, light settings) on 16 vCPUs (AMD EPYC), summing to 4.1 min.", "r²SCAN relaxation (17 atoms, 75 k-points, spin-polarised, 4 steps): 34 s on 16 vCPUs (AMD EPYC).", "r²SCAN single point with band energies (17 atoms, 200 k-points, bands at 61 k-points, spin-polarised): 45 s on 16 vCPUs (AMD EPYC).", "Together these used 89 vCPU-minutes."]}}